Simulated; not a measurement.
{"formula": "KMnCl3", "space_group": "P4/mbm", "property": "band gap", "method": {"name": "HSE06, without phonons or spin–orbit coupling", "program": "dft", "known_error": "We have no test on such salts of divalent manganese, and in our tests on ten ionic halides without moments, to which it gave 4 to 6 eV, HSE06 was 1.1 to 2.6 eV narrower than the measured band gap."}, "notes": ["Whether the gap is direct is judged in the zone of the magnetic cell, which is twice as large as the crystal's primitive cell and folds its bands.", "Excitations within a partly filled d shell can absorb light far below this gap.", "The remaining notes are on the crystal's structure and ground state.", "r²SCAN+U can choose the wrong magnetic order, or give one to a crystal that really has none."], "caution": "The crystal's structure or ground state is in some doubt; see the notes after the results.", "values": {"band_gap_eV": 5.48, "gap_type": "indirect", "least_direct_gap_eV": 5.55, "sizes_of_the_largest_moments_within_atomic_spheres_μB": {"Mn": 4.48}}, "measured": ["Measured on KMnCl3 (β, Pnma): ordered moment 3.78 μB (for Mn, spiral magnetic structure)."], "structure": {"cell": {"a": 6.979, "c": 5.142}, "sites": [["K", "2c", 0, 0.5, 0.5], ["Mn", "2a", 0, 0, 0], ["Cl", "2b", 0, 0, 0.5], ["Cl", "4g", 0.1939, 0.6939, 0]], "relaxed_in": "r²SCAN+U (U = 1.7 eV on Mn)", "starting_structure": "a calculated one from the Materials Cloud three-dimensional crystals database, as copied in the data set Massive Atomic Diversity"}, "ground_state": {"method": "r²SCAN+U", "program": "dft", "energy_above_hull_meV_per_atom": 10, "band_gap_eV": 4.61, "magnetic_order": "antiferromagnetic"}, "notes_on_the_results": {"notes": ["The remaining notes are on the crystal's structure and ground state.", "The crystal lies 10 meV per atom above another structure of this formula, one from the Materials Project in space group Pnma."]}, "run_times": {"this_property": ["HSE06 single point with band energies (20 atoms, 18 k-points, bands at 5 k-points, spin-polarised): 35 s on 16 vCPUs (AMD EPYC)."]}}